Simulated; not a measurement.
{"formula": "YSc5Ga6", "space_group": "Immm", "property": "plasma frequency and Fermi velocity", "method": {"name": "r²SCAN", "program": "The DFT code and BoltzTraP2 26.3.1", "known_error": "In our tests on 28 metals, its plasma frequencies missed the measured ones by 13% in the median and were mostly too high, most of all in the magnets Fe and FeSn, at 1.7 and 2.6 times the measured."}, "notes": ["BoltzTraP2 interpolated the bands from 980 irreducible k-points. The sums over the Fermi surface are at 300 K, without spin–orbit coupling. The plasma frequency is Drude's, unscreened. All electrons are taken to have one mean free path λ, which isn't calculated. Correlations that make electrons heavier are left out."], "structure": {"cell": {"a": 4.794, "b": 6.717, "c": 14.374}, "sites": [["Y", "2a", 0, 0, 0], ["Sc", "2d", 0.5, 0, 0.5], ["Sc", "4i", 0, 0, 0.3311], ["Sc", "4j", 0.5, 0, 0.163], ["Ga", "4h", 0, 0.2328, 0.5], ["Ga", "8l", 0, 0.2582, 0.1709]], "relaxed_in": "r²SCAN", "starting_structure": "a calculated one from the Alexandria database"}, "values": {"plasma_frequency_eV": 3.74, "rms_fermi_velocity_1e5_m_per_s": 5.08, "resistivity_times_mean_free_path_1e-16_ohm_m2": 20.5, "lowest_plasma_frequency_eV": 3.67, "highest_plasma_frequency_eV": 3.85, "resistivity_times_mean_free_path_along_best_axis_1e-16_ohm_m2": 19.6, "resistivity_times_mean_free_path_along_worst_axis_1e-16_ohm_m2": 21.4}, "ground_state": {"method": "r²SCAN", "program": "dft", "energy_above_hull_meV_per_atom": 77, "magnetic_order": "none"}, "notes_on_the_results": {"notes": ["The plasma frequency is 3.85 eV along a, 3.69 along b and 3.67 along c, with a root mean square of 3.74. On their own k-mesh, these sums have 0.40 states per eV and atom at the Fermi level.", "The resistivity times λ is 19.6 × 10⁻¹⁶ Ω m² along a, 20.6 along c and 21.4 along b, with a harmonic mean of 20.5."]}, "run_times": {"this_property": ["r²SCAN single point with band energies, 7 runs (12 atoms, 192 k-points): from 10 s (bands at 65 k-points) to 34 s (bands at 980 k-points) on 16 vCPUs (AMD EPYC), summing to 2.5 min.", "BoltzTraP2, band interpolation and Boltzmann transport, 4 runs (12 atoms, 8 bands): from 5 s (65 irreducible k-points) to 11 s (980 irreducible k-points) on 4 vCPUs, summing to 32 s.", "Together these used 41 vCPU-minutes."]}}